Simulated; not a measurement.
{"series": "CC(O)CC(CF2)O* → CCCC(CF2)O* + O*, on the clean faces of conductors", "what_changes": "the face", "about": "These values are gathered from the members' own records, and the series may have further members that aren't given here. A pair of members is compared in the methods that have both. The methods disagree on it if two put it in opposite orders, each by more than any stated margin, and it's otherwise too close to tell if one is within that margin. Signs are counted likewise. A percentage is null where the mean size is within the margin. Agreement between methods doesn't show that they're right.", "quantities": [{"quantity": "the reaction's energy, in eV", "methods_and_checks": ["Plane-wave PAW DFT. rev-vdW-DF2 made the structures and vibrations, from starts that learned potentials proposed, and r²SCAN+rVV10, optB88-vdW and RPBE are single points on those structures. optB88-vdW is close kin to rev-vdW-DF2, so their agreement shows little, and RPBE has no dispersion, so it binds large fragments too weakly. A star marks what is adsorbed. Each fragment is alone in its cell on a clean face, where a film that grows is crowded and rough. Energies are electronic, with no zero-point energy unless they say so. Against 9 binding energies of H, O and small molecules on Ru, Rh and Ir, derived from measurements, the mean absolute error was 0.33 eV (29% of the mean size) in rev-vdW-DF2, 0.49 (43%) in r²SCAN+rVV10, 0.33 (29%) in optB88-vdW and 0.29 (25%) in RPBE. In rev-vdW-DF2, all of them were too strong. RPBE's error is mostly that of NH₃ and two alkanes, which it binds too weakly or not at all. In rev-vdW-DF2, 7 differences between them of over 0.2 eV (0.61 on average) were 25% off, and 100% had the right sign. So rev-vdW-DF2 missed our pass mark (0.2 eV and 25%, with differences under 50% off and 85% right in sign). Trends between faces are barely tested. No measured case had a halogen, a precursor or a large ligand, or was on Mo or a compound."], "members": [{"member": "η₂-CuAl(001)", "rev-vdW-DF2": -0.75, "r²SCAN+rVV10": -0.84, "optB88-vdW": -0.92, "RPBE": -0.7}, {"member": "θ-CuAl₂(001)", "note": "CC(O)CC(CF2)O* moves an atom of the slab by 1.28 Å, so it doesn't simply lie on the face as that was cut.", "rev-vdW-DF2": -1.52, "r²SCAN+rVV10": -1.52, "optB88-vdW": -1.52, "RPBE": -1.7}], "agreement": {"margin": 0.05, "all methods but RPBE": {"on_each_member's_sign": {"agree": 2, "disagree": 0}, "on_each_pair's_order": {"agree": 1, "disagree": 0}}, "all methods": {"on_each_member's_sign": {"agree": 2, "disagree": 0}, "on_each_pair's_order": {"agree": 1, "disagree": 0}}, "r²SCAN+rVV10 against rev-vdW-DF2": {"on_each_member's_sign": {"agree": 2, "disagree": 0}, "on_each_pair's_order": {"agree": 1, "disagree": 0}, "mean_difference": -0.045, "mean_absolute_difference_as_percent_of_the_mean_size": 4.0, "mean_absolute_difference_in_changes_between_members_as_percent_of_their_mean_size": 11.7}, "optB88-vdW against rev-vdW-DF2": {"on_each_member's_sign": {"agree": 2, "disagree": 0}, "on_each_pair's_order": {"agree": 1, "disagree": 0}, "mean_difference": -0.085, "mean_absolute_difference_as_percent_of_the_mean_size": 7.5, "mean_absolute_difference_in_changes_between_members_as_percent_of_their_mean_size": 22.1}, "RPBE against rev-vdW-DF2": {"on_each_member's_sign": {"agree": 2, "disagree": 0}, "on_each_pair's_order": {"agree": 1, "disagree": 0}, "mean_difference": -0.065, "mean_absolute_difference_as_percent_of_the_mean_size": 10.1, "mean_absolute_difference_in_changes_between_members_as_percent_of_their_mean_size": 29.9}}}, {"quantity": "the barrier, as the rise from the reactants to the highest of them, the top and the products, in eV", "methods_and_checks": ["Plane-wave PAW DFT. rev-vdW-DF2 made the structures and vibrations, from starts that learned potentials proposed, and r²SCAN+rVV10, optB88-vdW and RPBE are single points on those structures. optB88-vdW is close kin to rev-vdW-DF2, so their agreement shows little, and RPBE has no dispersion, so it binds large fragments too weakly. A star marks what is adsorbed. Each fragment is alone in its cell on a clean face, where a film that grows is crowded and rough. Energies are electronic, with no zero-point energy unless they say so. Against 15 barriers of small molecules on Ru, Rh, Ir and NiAl, derived from measurements (three are those of functionals that match molecular beams, one of them RPBE), the mean absolute error was 0.41 eV (46% of the mean size) in rev-vdW-DF2, 0.50 (55%) in r²SCAN+rVV10, 0.35 (39%) in optB88-vdW and 0.16 (18%) in RPBE. On average rev-vdW-DF2 put the 7 from the gas 0.56 eV (77%) too low, the 5 splittings on the surface 0.29 eV (31%) too low and the 3 recombinations 0.28 eV (22%) too high. In rev-vdW-DF2, 29 differences between them of over 0.2 eV (0.87 on average) were 58% off, and 86% had the right sign. So rev-vdW-DF2 missed our pass mark (0.2 eV and 25%, with differences under 50% off and 85% right in sign). RPBE met it. Trends between faces are barely tested. No measured case had a halogen, a precursor or a large ligand, or was on Mo or a silicide."], "members": [{"member": "η₂-CuAl(001)", "note": "The top moves an atom of the slab by 1.45 Å, so it doesn't simply lie on the face as that was cut.", "r²SCAN+rVV10": 1.25, "optB88-vdW": 0.97, "RPBE": 1.19}, {"member": "θ-CuAl₂(001)", "note": "On the lowest proposed path DFT couldn't converge this step's saddle, so the barrier is only an estimate, which may be too high or too low. CC(O)CC(CF2)O* moves an atom of the slab by 1.28 Å, so it doesn't simply lie on the face as that was cut. The top moves an atom of the slab by 1.74 Å, so it doesn't simply lie on the face as that was cut.", "rev-vdW-DF2": 0.56, "r²SCAN+rVV10": 0.66, "optB88-vdW": 0.42, "RPBE": 0.57}]}]}